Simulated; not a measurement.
{"formula": "Sc4NCl6", "space_group": "Pbam", "property": "orbital make-up of the electronic states", "method": {"name": "r²SCAN, with Löwdin's projections of the states", "program": "our DFT code", "known_error": "In our tests on 61 crystals, our DFT code and VASP agreed within 0.05 eV on a centre and 1 point on a share nine times in ten, but another choice of orbitals often changes a share by 10 to 60% of itself, and typically moves a centre by 0.1 eV, or by 0.3 for an early metal's d and 0.7 for a metal's p."}, "notes": ["Our DFT code projects the states on free atoms' orbitals, made orthogonal by Löwdin's method, and our own script averages over energy, so counts and shares are approximate.", "A shell's centre is the mean energy of the middle 80% of its filled states, over all its element's atoms, and its marks are the means around their 10% and 90% points. Its count includes its share of the bonds, so a formally empty shell has one too.", "What a shell has below the lowest energy that is counted, as in the 2s bands of N, O and F, is left out, so its count can be short.", "Energies are from the Fermi level, and states are counted down to −12 eV. A shell may have gaps between its marks, so its centre is a mean and needn't be a level. Weight in a distant band can pull a mark far out, and the centre too.", "Densities of states are of both spins, and are converged to about 5%, except beside narrow peaks and in dips. Those at the Fermi level are averaged over about 0.1 eV, so beside a steep edge they take in its tail.", "The rest of the states lies in shells that aren't named, such as most elements' outer s, or in no orbital, as between the atoms. Most metals' empty p shells aren't projected on, so their neighbours' counts and shares take in part of that weight.", "The d shell of Sc is wide enough to take in part of the neighbours' states, so its weight in the filled states and at the Fermi level can be too high."], "values": {"filled_shells": {"Sc 3d": {"electrons_per_atom": 1.6, "centre_eV": -3.45, "lower_mark_eV": -6.7, "upper_mark_eV": -0.2}, "N 2p": {"electrons_per_atom": 4.3, "centre_eV": -4.58, "lower_mark_eV": -5.7, "upper_mark_eV": -4.2}, "Cl 3p": {"electrons_per_atom": 5.4, "centre_eV": -5.76, "lower_mark_eV": -6.9, "upper_mark_eV": -4.3}}, "states_at_the_fermi_level_per_eV_per_atom": 0.39, "mean_states_per_eV_per_atom_in_ranges_from_the_fermi_level": {"−1.5 to 0 eV": 0.18, "−0.3 to 0 eV": 0.3, "0 to 0.3 eV": 0.3, "0 to 1.5 eV": 0.35}, "shares_at_the_fermi_level_percent": {"Sc 3d": 87, "Cl 3p": 8, "N 2p": 1, "the rest": 4}, "states_at_the_fermi_level_per_eV_per_atom_of_its_element": {"Sc 3d": 0.94, "N 2p": 0.054, "Cl 3p": 0.059}}, "structure": {"cell": {"a": 11.726, "b": 11.917, "c": 3.495}, "sites": [["Sc", "4g", 0.1279, 0.1362, 0], ["Sc", "4h", 0.0934, 0.9151, 0.5], ["N", "2a", 0, 0, 0], ["Cl", "4g", 0.2155, 0.8053, 0], ["Cl", "4h", 0.033, 0.2595, 0.5], ["Cl", "4h", 0.2398, 0.5532, 0.5]], "relaxed_in": "r²SCAN", "starting_structure": "a calculated one from the Materials Project"}, "ground_state": {"method": "r²SCAN", "program": "our DFT code", "energy_above_hull_meV_per_atom": 0, "magnetic_order": "none"}, "notes_on_the_results": {"notes": ["Within 1.5 eV of the Fermi level the density of states, per eV and atom and averaged over about 0.1 eV, is highest (0.88) at the upper end of that range. Unaveraged, it is under 0.002, as in a gap or a very light band, from about −3.74 to −0.94 eV."]}, "run_times": {"this_property": ["Our DFT code, r²SCAN single point with density of states (22 atoms, 90 k-points, 684-point k-mesh for the density of states): 69 s on 16 vCPUs (AMD EPYC)."]}}